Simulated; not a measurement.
{"formula": "K2IrCl4F2", "space_group": "I4/mmm", "property": "magnetic ground state among collinear orders", "method": {"name": "r²SCAN", "program": "The DFT code, and the DFT code for spin–orbit coupling, in r²SCAN's locally collinear form", "known_error": "On insulators without a U in our tests, it told rightly whether a magnet has a net moment or is an antiferromagnet in 124 of 135, missed measured ordered moments by 0.4 μB on average, and gave an order to 9 of 22 that really have none. Its competing phases and elements may have used any of our builds. Put on one zero, their energies agreed within 0.13 meV per atom in nine of ten, but about one magnetic run in fifty ended in another state."}, "notes": ["The moments are spins alone, and a site's is that within a sphere whose radius is about 0.4 of its atom's shortest bond. That holds only a third to three quarters of a 4d or 5d ion's spin.", "The values with spin–orbit coupling rest on a further run, with no atom moved and the spins started along c. All the others leave it out.", "The magnetic orders were compared without spin–orbit coupling, which is strong on Ir, and can change which is lowest."], "caution": "Some of these results are doubtful; see the notes after them.", "structure": {"cell": {"a": 6.887, "c": 8.876}, "sites": [["K", "4d", 0, 0.5, 0.25], ["Ir", "2a", 0, 0, 0], ["Cl", "8h", 0.2395, 0.2395, 0], ["F", "4e", 0, 0, 0.2178]], "relaxed_in": "r²SCAN", "starting_structure": "a calculated one, made by putting other elements into a structure from the Materials Project or the Crystallography Open Database and relaxing it with the learned potential PET-OMat"}, "values": {"magnetic_order": "antiferromagnetic", "kind_of_order_is_decided_in_this_method": true, "net_moment_μB_per_formula_unit": 0.0, "site_moments_μB": {"Ir": [0.48, -0.48], "Cl": [0.04, -0.04, 0.0], "F": [0.08, -0.08]}, "with_spin_orbit": {"sizes_of_spin_moments_μB": {"Ir": 0.37}}, "without_it_on_the_same_k_points": {"sizes_of_spin_moments_μB": {"Ir": 0.48}}, "list_of_orders_from_another_structure_or_filling": [{"order": "spins opposed in half of the Ir–Ir pairs at 6.56 Å and half at 6.88 Å", "energy_meV_per_magnetic_atom": -65}, {"order": "spins opposed in half of the Ir–Ir pairs at 6.56 Å and 3/4 at 6.88 Å", "energy_meV_per_magnetic_atom": -64}, {"order": "the ground state's order (spins opposed in half of the Ir–Ir pairs at 6.56 Å and all at 6.88 Å)", "energy_meV_per_magnetic_atom": -48}, {"order": "parallel spins", "energy_meV_per_magnetic_atom": 0}, {"order": "spins opposed in all of the Ir–Ir pairs at 6.56 Å and none at 6.88 Å", "energy_meV_per_magnetic_atom": 42}]}, "ground_state": {"method": "r²SCAN", "program": "The DFT code, and the DFT code for spin–orbit coupling, in r²SCAN's locally collinear form", "energy_above_hull_meV_per_atom": 21}, "notes_on_the_results": {"notes": ["By their coarse meshes of k-points, the list's energies can be several meV off.", "Spins are opposed in half of the Ir–Ir pairs at 6.59 Å and in all at 6.89 Å. The spins form alternating (110) layers, 4.9 Å apart. With its spins parallel, the net moment is 1.00 μB per formula unit, which counts the spin outside the spheres too.", "This is the lowest state found from eight collinear starts. The list's distances and energies, per Ir, are from rougher runs with fewer k-points, on the structure to which parallel spins first relaxed. With the two compared states relaxed and with the full k-points, this state lies 4.7 meV per Ir below parallel spins. The order that is lowest in the list ends 6.7 meV per Ir above this one. The list leaves out the state without moments, which lies at +154. In the list, the states at 0 and +42 are metals.", "Parallel spins gain 67 meV per Ir on leaving the crystal's symmetry, under which the electrons share a degenerate level's orbitals equally. That comes from filling some of those orbitals rather than others, together with the distortion, and mostly from the filling if the atoms hardly move. The comparison of the orders allows for it.", "In its magnetic order, a distortion strains the crystal by up to 2.9% and shifts atoms by up to 0.05 Å, which is averaged out in the structure that is given.", "The list is from before parallel spins gained 67 meV per Ir, so its differences hold much of that gain, and aren't couplings of the spins.", "Without a U, the gap in r²SCAN of a compound with moments on an open d shell can be several times too narrow.", "The two runs' gaps are 0.51 eV with the coupling and 0.40 eV without it, and the gap that is given adds that change to the ground state's own.", "With spin–orbit coupling, Ir's spin density can point many ways within each atom, and r²SCAN has no unique form for that. The run with it takes the locally collinear form, which follows the spin's direction at each point. The gap and Ir's spin can depend strongly on that choice, and on the code. The projected form, which is the DFT code's default and takes only the spin along one axis, tends to give narrower gaps, and the multicollinear form wider ones. None is known to be the most accurate.", "The integral of the spin density's size, whatever its direction, is 1.09 μB per formula unit with the coupling and 1.10 without it."]}}